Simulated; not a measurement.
{"material": "amorphous SiO₂/largely crystalline HfO₂ with an oxide layer of 50% Nd and 50% P", "family": "dipole layers between amorphous silica and largely crystalline hafnia", "design": {"dopant": "Nd", "codopant": "P", "share": 50}, "added_cations_1e14_per_cm2": {"Nd": 3.63, "P": 3.63}, "method": "Learned potentials made this structure. NEP89 quenched the two films, and PET-MAD relaxed them, and then, with every mass set to 25 u, melted the middle of the stack at 5000 K, held it at 3200 K for 4.5 ps, cooled it to 1400 K in 9 ps and then to 100 K, and relaxed it. r²SCAN in our DFT code at 500 eV (PAW, Γ point, dipole correction) then relaxed it for up to 12 steps, towards 0.12 eV/Å. Atoms tagged 0 stayed where the potentials put them, and those tagged 2 moved as one body. The undoped stacks' and crystalline oxides' values were calculated beforehand in our DFT code, with the same PAW files. A threshold shift is the vacuum step of a blank, which is the same stack with a layer of HfO₂, less this stack's. The learned potential is poor for open 4f shells, so it melted La in place of Nd, and only the DFT relaxation tells the two apart. There Nd is trivalent, with its 4f electrons held in the core, so their levels are left out of the gap. In trials with P alone, no chain of bonds joined the silica to the hafnia in 3 of 16 cells. The shift of such a cell is that of two separate faces with the oxide between them, and not of a bonded gate stack.", "check_against_measurements": "This method missed its check: for six elements, differences between mean shifts were 0.32 V off, where 0.25 was allowed and predicting no change gives 0.44. That supports a large change's direction, and not its size. The other quantities are unchecked. No measured shift was compared for Nd. No measured shift was compared for P.", "limits": "There is no silicon channel, gate metal or fixed charge, and the layer was put at the interface by hand. The potentials have no explicit long-range electrostatics. PET-MAD's energies favour large dipoles more than r²SCAN's do, so it probably exaggerates differences between layers. The slab's free faces can set its gap. The melt's height is fixed by an assumed volume for each oxide, which the added thickness mostly repeats.", "note": "This is one small glass. Its step scatters from glass to glass by 0.6 to 1.2 V, depending on the layer, so only the mean of many is a prediction. A state's shares are as our DFT code divides it among the atoms, and another division would give other shares.", "caution": "Some of these results are doubtful; see the notes after them.", "zero_of_the_shifts": "The blank only adds HfO₂ to HfO₂, which should shift nothing, yet its vacuum step lies 0.26 ± 0.05 V from that of the stack with no layer, for an unknown cause. So the zero of these shifts is unsure by about that much, and those from the blank were mostly more negative than the measured ones.", "threshold_shift_of_all_cells_V": {"mean": -0.519, "standard_error": 0.081, "cells": 128, "mean_from_the_stack_with_no_layer": -0.254}, "r2SCAN": {"vacuum_step_hafnia_less_silica_eV": -1.072, "slab_gap_eV": 4.434, "highest_filled_state_shares": {"O": 0.95, "Si": 0.0, "Hf": 0.04, "Nd": 0.01, "P": 0.0}, "lowest_empty_state_shares": {"O": 0.4, "Si": 0.0, "Hf": 0.6, "Nd": 0.0, "P": 0.0}, "threshold_shift_V": 0.121, "largest_force_left_eV_per_angstrom": 0.101, "dopants": {"Nd": {"effective_coordination_number": 6.14, "oxygen_bond_angstrom": 2.443, "share_of_its_oxygens_on_Si": 0.09, "share_of_its_oxygens_on_Hf": 0.5}, "P": {"effective_coordination_number": 3.93, "oxygen_bond_angstrom": 1.54, "share_of_its_oxygens_on_Si": 0.0, "share_of_its_oxygens_on_Hf": 0.44}}, "Si_O_Si_bridges": 47, "oxygens_on_one_Si": 2, "O_O_bonds": 0}, "structure_from_the_learned_potentials": {"cell_angstrom": [10.5, 10.5, 30.0], "elements": "O O O O Si O O Si O O O Si O O Si O O Si O O O O O O O O O O Si O Si O Si O O Si O Si O O O O Si O Si O O Si O O Si Si Si O O Si O O O O O Si Si O Si Si O Si Si Si O O O O O O O O O O Hf Hf Hf Hf Hf O Hf O O Hf Hf O O O O O O O O Hf O O O Hf Hf O Hf O O Hf Hf O Hf O O Hf O O O O O O Hf O O Hf Hf Hf O O Hf Hf Hf O Hf O O O O O O O O O O O O Nd O Nd Nd Nd P O O P O O P O P O O O O O O O", "tags": "010000101011000010001100101101100111011101101010101010001111111000110110212121212221211122121222221122121221111222212111122112112111222211111221111111111111111111111111", "positions_angstrom": [[1.927, 1.31, 7.722], [8.093, 9.496, 12.96], [3.949, 4.829, 5.951], [0.362, 1.265, 5.601], [1.901, 1.433, 6.089], [4.692, 8.739, 5.467], [6.662, 6.267, 12.456], [2.369, 4.428, 6.081], [1.385, 1.434, 12.108], [0.579, 6.617, 7.525], [0.58, 6.599, 11.805], [5.18, 5.711, 12.916], [9.398, 4.539, 7.302], [5.057, 4.369, 8.151], [8.849, 8.543, 6.146], [2.846, 0.21, 5.575], [0.618, 9.278, 12.069], [0.757, 1.27, 8.838], [10.086, 7.746, 5.425], [2.122, 8.178, 5.946], [9.418, 0.79, 11.61], [8.825, 5.165, 11.599], [7.41, 8.107, 5.514], [7.438, 3.297, 8.527], [5.376, 2.793, 10.195], [5.612, 6.641, 6.76], [4.879, 7.98, 9.722], [2.471, 8.09, 10.696], [5.364, 5.053, 6.721], [0.575, 3.986, 11.97], [4.447, 2.984, 11.503], [6.166, 9.104, 7.585], [8.04, 3.655, 7.05], [2.942, 3.376, 11.105], [0.086, 5.166, 9.632], [8.891, 8.24, 9.355], [9.86, 1.13, 8.034], [0.437, 0.262, 11.463], [4.353, 1.414, 12.014], [0.804, 2.585, 9.782], [2.357, 2.89, 5.527], [8.283, 9.556, 10.086], [7.508, 5.951, 11.101], [6.804, 4.389, 6.239], [1.439, 2.843, 11.254], [1.598, 4.3, 7.536], [4.521, 9.37, 11.922], [5.981, 8.136, 6.277], [6.724, 0.572, 11.481], [1.528, 5.65, 5.326], [5.188, 0.236, 11.218], [9.491, 1.085, 6.447], [6.118, 3.866, 9.258], [8.904, 10.156, 5.995], [3.611, 9.394, 7.773], [0.962, 7.053, 6.007], [5.005, 4.13, 12.478], [10.438, 8.078, 9.798], [8.003, 7.081, 10.061], [0.92, 0.079, 9.911], [6.504, 5.082, 10.21], [8.127, 10.265, 11.564], [4.022, 7.981, 11.114], [8.875, 8.168, 7.721], [4.966, 9.235, 8.664], [0.256, 5.11, 8.04], [4.183, 6.687, 12.051], [10.389, 5.251, 11.24], [3.306, 9.262, 6.173], [0.908, 8.003, 11.084], [4.997, 0.05, 9.621], [8.444, 2.309, 6.226], [2.589, 6.587, 24.612], [2.941, 7.593, 19.94], [2.584, 1.338, 24.615], [2.46, 0.478, 20.855], [6.086, 9.027, 24.671], [1.671, 0.469, 16.438], [4.334, 1.377, 22.661], [6.843, 1.781, 16.631], [9.587, 5.216, 23.14], [4.337, 2.63, 24.245], [0.838, 7.879, 24.242], [7.96, 6.343, 17.135], [7.835, 7.88, 24.242], [9.599, 0.149, 20.997], [1.022, 6.504, 20.446], [4.444, 0.837, 16.345], [7.836, 1.38, 22.66], [0.837, 2.629, 24.243], [0.684, 1.515, 20.552], [2.587, 9.027, 24.674], [5.936, 7.006, 16.605], [0.838, 4.101, 22.854], [0.833, 1.378, 22.659], [2.587, 3.778, 24.672], [9.585, 6.584, 24.613], [7.834, 6.629, 22.658], [8.076, 8.416, 20.27], [0.932, 5.846, 16.606], [6.085, 6.586, 24.612], [9.587, 3.775, 24.666], [4.525, 10.223, 19.162], [2.589, 10.466, 23.146], [9.412, 9.328, 19.127], [6.086, 1.337, 24.615], [6.086, 5.216, 23.142], [4.864, 5.771, 14.481], [9.64, 5.77, 21.005], [7.736, 6.454, 20.561], [4.439, 1.329, 20.38], [7.836, 9.352, 22.855], [6.087, 10.466, 23.145], [9.587, 9.024, 24.666], [6.087, 3.778, 24.669], [7.782, 1.46, 20.587], [4.334, 6.627, 22.656], [8.733, 8.15, 17.627], [5.861, 7.44, 19.577], [1.385, 3.224, 20.123], [6.105, 5.371, 21.073], [4.336, 4.1, 22.855], [4.336, 7.878, 24.242], [7.849, 0.217, 18.945], [2.618, 4.795, 16.534], [7.837, 2.63, 24.243], [6.307, 9.354, 19.325], [4.835, 5.048, 16.36], [4.337, 9.35, 22.856], [2.632, 5.303, 21.003], [2.466, 3.86, 18.586], [4.355, 6.199, 20.264], [9.588, 10.465, 23.143], [0.84, 9.352, 22.856], [2.587, 5.215, 23.142], [7.836, 4.102, 22.854], [6.156, 0.005, 21.049], [9.519, 5.204, 16.559], [6.151, 2.432, 20.129], [4.195, 5.144, 18.535], [6.775, 4.68, 16.734], [9.587, 1.333, 24.615], [0.836, 6.626, 22.658], [4.878, 3.16, 15.71], [0.93, 2.72, 17.465], [3.619, 2.338, 18.919], [1.934, 8.849, 14.48], [3.66, 10.293, 14.461], [5.928, 1.186, 14.432], [2.504, 9.31, 18.503], [8.442, 3.181, 17.719], [7.949, 10.2, 15.102], [5.42, 8.455, 16.336], [6.319, 9.346, 17.213], [0.577, 6.739, 14.767], [0.595, 1.248, 17.141], [1.16, 7.924, 16.743], [9.986, 9.021, 15.145], [5.541, 1.77, 15.815], [9.258, 2.54, 19.846], [0.761, 8.214, 15.204], [5.696, 8.891, 14.891], [0.478, 8.295, 19.711], [0.446, 0.477, 18.593], [9.684, 1.236, 16.532], [1.081, 5.604, 18.621], [3.936, 8.538, 16.625], [8.068, 5.502, 18.845]]}, "structure_after_r2SCAN": {"cell_angstrom": [10.5, 10.5, 30.0], "elements": "O O O O Si O O Si O O O Si O O Si O O Si O O O O O O O O O O Si O Si O Si O O Si O Si O O O O Si O Si O O Si O O Si Si Si O O Si O O O O O Si Si O Si Si O Si Si Si O O O O O O O O O O Hf Hf Hf Hf Hf O Hf O O Hf Hf O O O O O O O O Hf O O O Hf Hf O Hf O O Hf Hf O Hf O O Hf O O O O O O Hf O O Hf Hf Hf O O Hf Hf Hf O Hf O O O O O O O O O O O O Nd O Nd Nd Nd P O O P O O P O P O O O O O O O", "tags": "010000101011000010001100101101100111011101101010101010001111111000110110212121212221211122121222221122121221111222212111122112112111222211111221111111111111111111111111", "positions_angstrom": [[1.927, 1.31, 7.722], [8.32, 9.284, 12.813], [3.949, 4.829, 5.951], [0.362, 1.265, 5.601], [1.901, 1.433, 6.089], [4.692, 8.739, 5.467], [6.747, 6.237, 12.43], [2.369, 4.428, 6.081], [1.424, 1.434, 12.092], [0.579, 6.617, 7.525], [0.56, 6.61, 11.771], [5.27, 5.655, 12.847], [9.398, 4.539, 7.302], [5.057, 4.369, 8.151], [8.849, 8.543, 6.146], [2.846, 0.21, 5.575], [0.698, 9.274, 12.042], [0.757, 1.27, 8.838], [10.086, 7.746, 5.425], [2.122, 8.178, 5.946], [9.469, 0.771, 11.598], [8.861, 5.08, 11.578], [7.41, 8.107, 5.514], [7.438, 3.297, 8.527], [5.41, 2.754, 10.157], [5.612, 6.641, 6.76], [4.908, 7.964, 9.695], [2.525, 8.04, 10.684], [5.364, 5.053, 6.721], [0.659, 3.998, 11.964], [4.504, 2.925, 11.481], [6.166, 9.104, 7.585], [8.04, 3.655, 7.05], [3.001, 3.322, 11.09], [0.109, 5.153, 9.625], [8.963, 8.224, 9.342], [9.86, 1.13, 8.034], [0.495, 0.255, 11.454], [4.456, 1.369, 12.028], [0.822, 2.586, 9.778], [2.357, 2.89, 5.527], [8.358, 9.558, 10.013], [7.576, 5.914, 11.075], [6.804, 4.389, 6.239], [1.485, 2.831, 11.242], [1.598, 4.3, 7.536], [4.603, 9.314, 11.91], [5.981, 8.136, 6.277], [6.805, 0.464, 11.466], [1.528, 5.65, 5.326], [5.264, 0.188, 11.216], [9.491, 1.085, 6.447], [6.124, 3.865, 9.253], [8.904, 10.156, 5.995], [3.611, 9.394, 7.773], [0.962, 7.053, 6.007], [5.101, 4.081, 12.41], [10.52, 8.089, 9.749], [8.107, 7.053, 10.066], [0.958, 0.079, 9.894], [6.532, 5.094, 10.177], [8.224, 10.194, 11.52], [4.071, 7.936, 11.1], [8.875, 8.168, 7.721], [4.966, 9.235, 8.664], [0.256, 5.11, 8.04], [4.259, 6.625, 12.0], [10.424, 5.232, 11.233], [3.306, 9.262, 6.173], [0.958, 7.998, 11.06], [5.015, 0.041, 9.624], [8.444, 2.309, 6.226], [3.215, 6.167, 24.181], [3.534, 7.225, 19.656], [3.211, 0.918, 24.184], [3.061, 0.026, 20.417], [6.713, 8.607, 24.24], [2.295, 0.181, 15.987], [4.96, 0.957, 22.23], [7.508, 1.462, 16.255], [10.214, 4.796, 22.71], [4.963, 2.21, 23.814], [1.464, 7.459, 23.812], [8.564, 5.928, 16.666], [8.462, 7.46, 23.811], [10.204, -0.242, 20.569], [1.628, 6.167, 20.063], [5.074, 0.584, 16.226], [8.462, 0.96, 22.229], [1.464, 2.209, 23.812], [1.296, 1.071, 20.124], [3.214, 8.608, 24.243], [6.504, 6.638, 16.295], [1.465, 3.681, 22.424], [1.459, 0.958, 22.228], [3.214, 3.359, 24.241], [10.212, 6.164, 24.182], [8.46, 6.209, 22.227], [8.714, 7.99, 19.808], [1.534, 5.494, 16.237], [6.712, 6.166, 24.182], [10.214, 3.355, 24.235], [5.125, 9.836, 18.783], [3.216, 10.046, 22.715], [10.01, 8.909, 18.641], [6.713, 0.917, 24.184], [6.713, 4.796, 22.711], [4.995, 5.652, 14.414], [10.256, 5.371, 20.592], [8.365, 6.04, 20.126], [5.06, 0.934, 19.982], [8.463, 8.933, 22.424], [6.713, 10.046, 22.714], [10.214, 8.604, 24.235], [6.714, 3.358, 24.238], [8.401, 1.049, 20.142], [4.961, 6.207, 22.225], [9.287, 7.777, 17.142], [6.454, 7.06, 19.215], [1.843, 2.84, 19.788], [6.732, 4.958, 20.652], [4.963, 3.68, 22.424], [4.963, 7.458, 23.812], [8.46, -0.214, 18.503], [3.162, 4.38, 16.263], [8.464, 2.21, 23.812], [6.906, 8.959, 18.925], [5.373, 4.69, 16.129], [4.963, 8.931, 22.425], [3.238, 4.848, 20.521], [3.0, 3.557, 18.348], [4.983, 5.836, 19.924], [10.215, 10.046, 22.712], [1.467, 8.932, 22.425], [3.214, 4.795, 22.711], [8.463, 3.682, 22.423], [6.8, -0.418, 20.638], [10.152, 4.774, 16.158], [6.756, 2.016, 19.743], [4.794, 4.809, 18.184], [7.378, 4.324, 16.322], [10.214, 0.914, 24.184], [1.462, 6.207, 22.227], [5.49, 2.841, 15.376], [1.519, 2.349, 17.146], [4.173, 2.05, 18.66], [2.471, 8.524, 14.145], [4.151, 9.997, 14.433], [6.418, 0.77, 14.192], [3.084, 8.919, 18.236], [9.131, 2.848, 17.257], [8.445, 9.848, 14.979], [5.947, 8.062, 16.009], [6.9, 8.979, 16.814], [1.096, 6.462, 14.482], [1.212, 0.896, 16.75], [1.744, 7.628, 16.445], [10.55, 8.767, 14.88], [6.132, 1.448, 15.545], [9.827, 2.108, 19.328], [1.307, 7.936, 14.918], [6.111, 8.508, 14.567], [1.086, 7.945, 19.324], [1.109, 0.038, 18.15], [10.289, 0.893, 16.167], [1.625, 5.288, 18.251], [4.49, 8.186, 16.421], [8.703, 5.128, 18.396]]}, "notes_on_the_results": {"known_limit": "Where our DFT code holds a lanthanide's 4f shell in the core, it uses pslibrary's PAW files with an added f projector. That projector was set by agreement with VASP, so a repeat in VASP isn't wholly independent. "}, "run_times": ["melt and quench of 2 cells with the learned potential PET-MAD, 64 runs (168 atoms): 2,090 to 5,038 s each on 4 vCPUs (AMD EPYC, Intel Xeon).", "r²SCAN relaxation in our DFT code, 128 runs (168 atoms): 156 to 801 s each on 16 vCPUs (AMD EPYC, Intel Xeon).", "HSE06 single point in our DFT code, 4 runs (168 atoms): 459 to 855 s each on 16 vCPUs (AMD EPYC, Intel Xeon)."]}